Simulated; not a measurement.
{"formula": "LaCo2Ge2", "space_group": "I4/mmm", "property": "phonon-limited electrical resistivity", "method": {"name": "An attempt at harmonic phonons and their coupling to each spin's electrons by linear response in PBEsol, without spin–orbit coupling", "program": "dft", "known_error": "It leaves out magnons and disorder of the spins, and in our tests it gave 0.24 to 0.79 times the measured resistivities of seven magnets that are ordered at 300 K, and Fe's current a polarisation of 21%, against 77% measured in a film (arXiv:2412.20531)."}, "notes": ["It's in PBEsol since we don't run r²SCAN's linear response on magnets.", "The remaining notes are on the crystal's structure and ground state.", "r²SCAN can give a metal moments that are too large, or that the real one lacks, and can choose the wrong order."], "caution": "The crystal's structure or ground state is in some doubt; see the notes after the results.", "structure": {"cell": {"a": 4.141, "c": 10.112}, "sites": [["La", "2a", 0, 0, 0], ["Co", "4d", 0, 0.5, 0.25], ["Ge", "4e", 0, 0, 0.3621]], "relaxed_in": "r²SCAN", "starting_structure": "a calculated one from the Materials Project"}, "values": {"resistivity_300K_microohm_cm": null}, "ground_state": {"method": "r²SCAN", "program": "dft", "energy_above_hull_meV_per_atom": 0, "magnetic_order": "antiferromagnetic"}, "notes_on_the_results": {"notes": ["No value is given. PBEsol loses its moments, so the response would be of another state than the ground state's. Either state may be the real one.", "The remaining notes are on the crystal's structure and ground state.", "In its magnetic order, a distortion strains the crystal by up to 1.2%, which is averaged out in the structure that is given."]}, "run_times": {"this_property": ["PBEsol single point, 3 runs (10 atoms): from 5 s (72 k-points, spin-polarised) to 21 s (560 k-points, spin-polarised) on 4 vCPUs (AMD EPYC), summing to 40 s.", "PBEsol relaxation (10 atoms, 240 k-points, spin-polarised, 16 steps): 33 s on 16 vCPUs (Intel Xeon).", "Together these used 11 vCPU-minutes."]}}